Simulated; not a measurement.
{"formula": "Ag3MnBr8", "space_group": "C2/m", "property": "Bader charges", "method": {"name": "r²SCAN+U+rVV10 (U = 1.7 eV on Mn), with Bader's analysis of the density", "program": "our DFT code", "known_error": "In our tests on over 100 crystals, our DFT code's and VASP's mean charges of an element differed by 0.01 e in the median, and by about 0.3 e at most, in perchlorates, where our DFT code's match a calculation with all the electrons."}, "notes": ["Sites are numbered by element in the order of the structure's list, and are given only where an element's atoms differ by 0.05 e or more.", "A Bader charge is not an oxidation state: in a salt it's usually smaller, and in an alloy it also counts how the atoms share the space.", "Our own script averages the atoms' charges, and gives any maximum of the density on a bond between two like atoms of a non-metal or metalloid to those atoms.", "Electrons between the atoms, as in an electride, count as an atom's unless the density has a maximum there.", "The remaining notes are on the crystal's structure and ground state.", "r²SCAN+U+rVV10 can choose the wrong magnetic order, or give one to a crystal that really has none."], "caution": "The crystal's structure or ground state is in some doubt; see the notes after the results.", "values": {"mean_charges_e": {"Ag": 0.65, "Mn": 1.35, "Br": -0.41}, "charges_of_unlike_sites_e": {"Br1": -0.34, "Br2": -0.39, "Br3": -0.46}, "mean_basin_volumes_Å3": {"Ag": 18.1, "Mn": 12.2, "Br": 32.3}}, "structure": {"cell": {"a": 13.799, "b": 7.502, "c": 7.145, "beta": 118.55}, "sites": [["Ag", "2a", 0, 0, 0], ["Ag", "4f", 0.25, 0.25, 0.5], ["Mn", "2b", 0, 0.5, 0], ["Br", "4i", 0.2587, 0, 0.2555], ["Br", "4i", 0.2671, 0, 0.7776], ["Br", "8j", 0.0055, 0.2451, 0.7511]], "relaxed_in": "r²SCAN+U+rVV10 (U = 1.7 eV on Mn)", "starting_structure": "a calculated one from the Alexandria database"}, "ground_state": {"method": "r²SCAN+U+rVV10", "program": "our DFT code", "energy_above_hull_meV_per_atom": 18, "magnetic_order": "antiferromagnetic"}, "notes_on_the_results": {"notes": ["The remaining notes are on the crystal's structure and ground state.", "The crystal's relaxation moved far from the starting structure.", "The crystal comes out as a metal with its U, which suits insulators: a U favours moments, and an order of charges or orbitals that would open a gap can be missed."]}, "run_times": {"this_property": ["Our DFT code, r²SCAN+U+rVV10 single point with Bader charges (24 atoms, 144 k-points, spin-polarised): 2.2 min on 16 vCPUs (Intel Xeon)."]}}